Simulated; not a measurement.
{"formula": "MoMnAs2", "space_group": "Pmn2_1", "property": "surface energy and work function", "of": {"face": "(0 1 0)", "termination": "As, with MoMn at 1.79 Å beneath it as cut"}, "method": {"name": "r²SCAN on a slab", "program": "dft", "known_error": "In our r²SCAN tests on four faces of Fe and Ni, work functions were 0.25 to 1.0 eV too low, and Fe's mean surface energy matched measurement; other magnets' are untested."}, "notes": ["The slab was started in the crystal's magnetic order, and no other was tried at the face.", "The surface stress is rough: in our test on one face of a metal, it went from 0.8 to 1.9 N/m with the mesh and the thickness.", "The moments are sizes, for each element's outermost atoms, however deep those lie. Each is within a sphere whose radius is about 0.4 of its atom's shortest bond, so a change in that bond at the face changes the value by that alone.", "The cut isn't flat, but goes round some atoms.", "The cut breaks 18.3 Mn–As (2.56 Å), 9.2 Mo–As (2.69 Å) and 9.2 Mo–Mn (3.04 Å) bonds per nm², for the two new faces together.", "The slab is bare and stoichiometric. A learned potential (PET-OMat) chose its cut and starting positions, from which r²SCAN relaxed it. A reconstruction may have been missed, and no other thickness was tried.", "The remaining notes are on the crystal's structure and ground state.", "r²SCAN can give a metal moments that are too large, or that the real one lacks, and can choose the wrong order."], "values": {"surface_energy_J_per_m2": 1.31, "work_function_eV": 5.13, "tensile_surface_stress_averaged_over_directions_N_per_m": 1.1, "outer_atoms_move_out_from_slab_middle_A": {"As": -0.03}, "moment_within_spheres_of_topmost_atoms_μB": {"Mn": 3.65}, "their_moment_within_spheres_in_the_crystal_μB": {"Mn": 3.38}}, "structure": {"cell": {"a": 3.41, "b": 5.903, "c": 6.403}, "sites": [["Mo", "2a", 0, 0.2467, 0], ["Mn", "2a", 0, 0.7465, 0.1139], ["As", "2a", 0, 0.0524, 0.3806], ["As", "2a", 0, 0.5506, 0.733]], "relaxed_in": "r²SCAN", "starting_structure": "a calculated one from the Materials Project", "slab": {"atoms": 16, "thickness_A": 11.8, "surface_cell": {"a": 3.41, "b": 6.4, "gamma": 90.0}}}, "ground_state": {"method": "r²SCAN", "program": "dft", "energy_above_hull_meV_per_atom": 34, "magnetic_order": "ferromagnetic"}, "run_times": {"this_property": ["The learned potential PET-OMat, first guess at the structure, which DFT may not use (8 atoms): 14 s on 4 vCPUs (AMD EPYC).", "The learned potential PET-OMat, screening and relaxations of candidate slabs, 3 runs (at most 96 atoms): from 36 s (1 face) to 4.9 min (14 faces) on 16 vCPUs (AMD EPYC), summing to 6.2 min.", "r²SCAN relaxation in a fixed cell (24 atoms, 55 k-points, spin-polarised, cell with vacuum, 9 steps): 12 s on one H100 GPU.", "r²SCAN relaxation in a fixed cell, 3 runs (spin-polarised, cell with vacuum): from 84 s (16 atoms, 77 k-points, 6 steps) to 3.4 min (32 atoms, 36 k-points, 8 steps) on 16 vCPUs (Intel Xeon), summing to 6.3 min.", "r²SCAN single point, 2 runs (spin-polarised): 4.4 min (8 atoms, 1,680 k-points) and 30 min (24 atoms, 112 k-points, cell with vacuum) on 4 vCPUs.", "r²SCAN single point, 6 runs (spin-polarised): from 24 s (8 atoms, 1,584 k-points) to 2.0 min (32 atoms, 64 k-points, cell with vacuum) on 16 vCPUs, summing to 7.8 min.", "Together these used 7.7 vCPU-hours and 12 s of an H100.", "These runs were for 4 cuts of its faces together."]}}